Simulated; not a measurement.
{"formula": "Sc2AuN", "space_group": "Cmcm", "property": "plasma frequency and Fermi velocity", "method": {"name": "r²SCAN", "program": "The DFT code and BoltzTraP2 26.3.1", "known_error": "In our tests on 28 metals, its plasma frequencies missed the measured ones by 13% in the median and were mostly too high, most of all in the magnets Fe and FeSn, at 1.7 and 2.6 times the measured."}, "notes": ["BoltzTraP2 interpolated the bands from 704 irreducible k-points. The sums over the Fermi surface are at 300 K, without spin–orbit coupling. The plasma frequency is Drude's, unscreened. All electrons are taken to have one mean free path λ, which isn't calculated. Correlations that make electrons heavier are left out.", "These are the figures of the magnetic order that is given, and can change much with that order."], "caution": "The crystal's structure or ground state is in some doubt; see the notes after the results.", "values": {"plasma_frequency_eV": 2.91, "rms_fermi_velocity_1e5_m_per_s": 2.82, "resistivity_times_mean_free_path_1e-16_ohm_m2": 18.2, "lowest_plasma_frequency_eV": 1.97, "highest_plasma_frequency_eV": 3.42, "resistivity_times_mean_free_path_along_best_axis_1e-16_ohm_m2": 14.1, "resistivity_times_mean_free_path_along_worst_axis_1e-16_ohm_m2": 37.0, "spin_polarisation_of_current_percent": -18}, "structure": {"cell": {"a": 3.181, "b": 17.088, "c": 4.561}, "sites": [["Sc", "4c", 0, 0.1039, 0.25], ["Sc", "4c", 0, 0.2879, 0.25], ["Au", "4c", 0, 0.4531, 0.25], ["N", "4c", 0, 0.7022, 0.25]], "relaxed_in": "r²SCAN", "starting_structure": "a calculated one from the Alexandria database"}, "ground_state": {"method": "r²SCAN", "program": "dft", "energy_above_hull_meV_per_atom": 122, "magnetic_order": "ferromagnetic", "kind_of_order_is_decided_in_this_method": false}, "notes_on_the_results": {"notes": ["The plasma frequency is 3.42 eV along a, 3.13 along c and 1.97 along b, with a root mean square of 2.91.", "The resistivity times λ is 14.1 × 10⁻¹⁶ Ω m² along a, 14.9 along c and 37.0 along b, with a harmonic mean of 18.2.", "The mean plasma frequency is 1.86 eV for the majority spin and 2.24 eV for the minority spin, which add in squares. In these sums the two spins have 0.25 and 0.38 states per eV and atom, with root-mean-square velocities of 2.84 and 2.80 × 10⁵ m/s. With one relaxation time, the current's spin polarisation is 18%, in favour of the minority spin.", "The remaining notes are on the crystal's structure and ground state.", "The magnetic order is undecided, since the lowest states are too close to rank with confidence. DFT often gives a metal weak moments that the real one lacks, so this one's may not be real."]}, "run_times": {"this_property": ["r²SCAN single point with band energies, 5 runs (8 atoms, 972 k-points, spin-polarised): from 14 s (bands at 307 k-points) to 32 s (bands at 108 k-points) on 16 vCPUs (AMD EPYC), summing to 1.9 min.", "BoltzTraP2, band interpolation and Boltzmann transport, 3 runs (8 atoms, 9 bands): from 5 s (108 irreducible k-points) to 7 s (704 irreducible k-points) on 4 vCPUs (AMD EPYC), summing to 18 s.", "Together these used 32 vCPU-minutes."]}}